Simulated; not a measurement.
{"fragment": "F", "formula": "F", "covered_by": "Cl*, 8 in the cell, or 5.1 a nm²", "face": "IrSi(011)", "about": "Part of a network of reactions for the thermal atomic layer deposition of IrSi on itself. The slab was cut from the crystal at rev-vdW-DF2's lattice (a = 5.556, b = 3.295, c = 6.265 Å), and is 7.4 Å thick, with its lowest 50% of atoms held and Si outermost. In rev-vdW-DF2 it had the lowest surface energy, by only 1 to 3%, of 38 endings of 9 low-index faces that aren't polar, each in its smallest cell, at chemical potentials midway between those of the film's equilibria with its two neighbouring solids. In rev-vdW-DF2's tests of this slab with Cl, CO and an adatom, a finer k-mesh than the energies' moved an energy of adsorption by up to 0.03 eV (1.6%), and more held layers by 0.07 eV (4.1%), where the percentages are of those energies' mean size.", "method": "Plane-wave PAW DFT in our DFT code. rev-vdW-DF2 made the structures and vibrations, from starts that learned potentials proposed, and r²SCAN+rVV10, optB88-vdW and RPBE are single points on those structures. optB88-vdW is close kin to rev-vdW-DF2, so their agreement shows little. RPBE has no dispersion, so it binds large fragments too weakly, to the slab and to each other. A star marks what is adsorbed. Energies are electronic, with no zero-point energy unless they say so. PET-MAD ran with D3 dispersion. The slab is Ir48Si48, with its lowest 48 atoms held, in a cell of 1.57 nm² by 22.5 Å, with a dipole correction. Its k-mesh is 2×2 shifted for structures and 2×2 shifted for energies, which are extrapolated from a Gaussian smearing of 0.2 eV. Each energy had a search for lower electronic states. rev-vdW-DF2's also tested for a magnet, and the other methods have spin only where it found one. In a bond or a structure the slab's atoms are marked (s) and the layer's (l), and z is from the slab's highest atom under the layer alone. Atoms count as bonded within 1.22 times the sum of their covalent radii plus 0.1 Å, and hollows of different stacking aren't told apart. Wavenumbers are with the slab held still, so by the reduced mass the stretch of a bond to one of its atoms is too low, by up to about half where that atom is much the lighter. The layer is held still too, so the stretch of a heavy atom's bond to one of its light atoms can be several times too low. The layer's copies are spectators, and whatever the equation names is added to them. Every structure has that same count, which stay whole on the slab but are arranged anew, and its energy is taken against the layer alone, as its own search arranged it, which needn't be the lowest way. What is added can squeeze the spectators into the rest of a small cell, which can cost more than on a wide face at this coverage. Only a metal atom that is added, bare or in a complex, may bond to spectators, and not if one of its ligands is their like. Any other bond to one counts as another species, and so as another step. Whether such a layer would form, or last at a process's temperature, isn't tested here.", "the_layer_alone_in_rev-vdW-DF2": {"copies_by_their_bonds": {"Cl to 1 Si": 8}}, "known_errors": ["Against 9 binding energies of H, O and small molecules on Ru, Rh and Ir, derived from measurements, the mean absolute error was 0.33 eV (29% of the mean size) in rev-vdW-DF2, 0.49 (43%) in r²SCAN+rVV10, 0.33 (29%) in optB88-vdW and 0.29 (25%) in RPBE. In rev-vdW-DF2, all of them were too strong. RPBE's error is mostly that of NH₃ and two alkanes, which it binds too weakly or not at all. In rev-vdW-DF2, 7 differences between them of over 0.2 eV (0.61 on average) were 25% off, and 100% had the right sign. So rev-vdW-DF2 missed our pass mark (0.2 eV and 25%, with differences under 50% off and 85% right in sign). Trends between faces are barely tested. No measured case had a halogen, a precursor or a large ligand, or was on Mo or a compound.", "That check is of clean faces. Among spectators only two values were checked, water's binding among O on Ru and CO's barrier to burning among O on Rh (with 0.44 of a layer, against the measured 0.5), and the mean absolute error was 0.18 eV (20% of the mean size) in rev-vdW-DF2, 0.33 (37%) in r²SCAN+rVV10, 0.18 (21%) in optB88-vdW and 0.27 (30%) in RPBE. These are too few for a pass.", "A lower arrangement may exist. A fragment that is no step's reactant has seldom had such a start.", "Of 161 random states and tops on covered faces, a search twice as long from another seed found one lower by over 0.1 eV for 29 (18%), by 1.12 eV at most, and only a higher one for 25. It found one for 1 of the 2 that had none.", "In 14 random cases with no spin in the narrower cells, VASP's r²SCAN+rVV10 gave the saddles' heights over their two ends within 0.008 eV of this program's on average (1.0% of their mean size), and 0.04 eV at worst."], "search": "The learned potential PET-MAD relaxed 60 starts, and then 32 changes to the lowest. Some were set aside, as it bonded to a spectator (4 starts). Another learned potential relaxed the lowest again. DFT relaxed 4 of the proposed structures.", "reaction": "F(g) → F*", "its_energy_eV": {"covered": {"rev-vdW-DF2": -4.69, "r²SCAN+rVV10": -4.58, "optB88-vdW": -4.65, "RPBE": -3.95, "range": "0.74 eV, 17% of their mean size (0.11 eV without RPBE)", "signs": "agree"}, "clean": {"rev-vdW-DF2": -5.52, "r²SCAN+rVV10": -5.49, "optB88-vdW": -5.48, "RPBE": -5.1}}, "rise_from_the_clean_face_eV": {"rev-vdW-DF2": 0.83, "r²SCAN+rVV10": 0.91, "optB88-vdW": 0.84, "RPBE": 1.15, "range": "0.32 eV, 34% of their mean size (0.08 eV without RPBE)", "signs": "agree"}, "in_rev-vdW-DF2": {"bonded": "F to 1 Si", "bonded_on_the_clean_face": "F to 1 Si", "bonds_to_the_slab_Å": {"F1–Si(s)": [1.61]}, "bader_charge_e": -0.85, "work_function_eV": {"the_layer_alone": 6.01, "with_it": 6.07}, "to_the_nearest_spectators_Å": ["F1–Cl(l) 2.94", "F1–Cl(l) 3.48", "F1–Cl(l) 3.75"], "structure_Å": "F1 0.00 0.00 1.61; Si(s) 0.05 -0.05 0.01; Cl(l) 2.90 0.16 1.14; Cl(l) -2.47 -2.42 2.04; Cl(l) 1.29 3.49 2.05"}, "run_times": ["a search for a fragment's layers with the learned potential PET-MAD (120 atoms): 4,595 s on 16 vCPUs (AMD EPYC).", "anneals by molecular dynamics, and relaxations with a learned potential, and not DFT (104 atoms): 105 s on one shared H100.", "relaxations with a learned potential, and not DFT, 2 runs (104 to 105 atoms): 1 s each on one shared H100.", "rev-vdW-DF2 relaxation of a slab in our DFT code, 6 runs (104 to 105 atoms): 70 to 318 s each on 16 vCPUs (AMD EPYC, Intel Xeon).", "rev-vdW-DF2 single point on a slab in our DFT code, with a search for lower electronic states, 3 runs (104 to 105 atoms): 66 to 357 s each on 16 vCPUs (AMD EPYC, Intel Xeon).", "a search for a fragment's poses with the learned potential PET-MAD (97 atoms): 74 s on 16 vCPUs (AMD EPYC).", "a search for a fragment's poses among spectators with the learned potential PET-MAD (105 atoms): 276 s on 16 vCPUs (Intel Xeon).", "r²SCAN+rVV10 single point on a slab in our DFT code, with a search for lower electronic states, 2 runs (104 to 105 atoms): 183 to 232 s each on 16 vCPUs (AMD EPYC).", "optB88-vdW single point on a slab in our DFT code, with a search for lower electronic states, 2 runs (104 to 105 atoms): 42 to 50 s each on 16 vCPUs (AMD EPYC).", "RPBE single point on a slab in our DFT code, with a search for lower electronic states, 2 runs (104 to 105 atoms): 42 to 52 s each on 16 vCPUs (AMD EPYC, Intel Xeon).", "rev-vdW-DF2 force constants of an adsorbate by finite differences in our DFT code (105 atoms): 243 s on 16 vCPUs (Intel Xeon)."]}